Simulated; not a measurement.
{"formula": "PdZn", "space_group": "P4/mmm", "property": "plasma frequency and Fermi velocity", "method": {"name": "r²SCAN", "program": "The DFT code and BoltzTraP2 26.3.1", "known_error": "In our tests on 28 metals, its plasma frequencies missed the measured ones by 13% in the median and were mostly too high, most of all in the magnets Fe and FeSn, at 1.7 and 2.6 times the measured."}, "notes": ["BoltzTraP2 interpolated the bands from 600 irreducible k-points. The sums over the Fermi surface are at 300 K, without spin–orbit coupling. The plasma frequency is Drude's, unscreened. All electrons are taken to have one mean free path λ, which isn't calculated. Correlations that make electrons heavier are left out.", "The remaining notes are on the crystal's structure and ground state.", "A real form can lie above another if it is made at high pressure or temperature. DFT can also misrank two forms, as r²SCAN puts rutile above anatase, and hcp Co above bcc."], "caution": "The crystal's structure or ground state is in some doubt; see the notes after the results.", "structure": {"cell": {"a": 3.093, "c": 2.911}, "sites": [["Pd", "1a", 0, 0, 0], ["Zn", "1d", 0.5, 0.5, 0.5]], "relaxed_in": "r²SCAN", "starting_structure": "a calculated one from the Open Quantum Materials Database"}, "values": {"plasma_frequency_eV": 7.46, "rms_fermi_velocity_1e5_m_per_s": 10.2, "resistivity_times_mean_free_path_1e-16_ohm_m2": 9.29, "lowest_plasma_frequency_eV": 6.37, "highest_plasma_frequency_eV": 7.95, "resistivity_times_mean_free_path_along_best_axis_1e-16_ohm_m2": 7.97, "resistivity_times_mean_free_path_along_worst_axis_1e-16_ohm_m2": 13.9}, "ground_state": {"method": "r²SCAN", "program": "dft", "energy_above_hull_meV_per_atom": 9, "magnetic_order": "none"}, "notes_on_the_results": {"notes": ["The plasma frequency is 7.95 eV in the ab plane and 6.37 along c, with a root mean square of 7.46. On their own k-mesh, these sums have 0.29 states per eV and atom at the Fermi level.", "The resistivity times λ is 7.97 × 10⁻¹⁶ Ω m² in the ab plane and 13.9 along c, with a harmonic mean of 9.29.", "The remaining notes are on the crystal's structure and ground state.", "The crystal's relaxation began in space group Pmma with 4 atoms in the primitive cell, and ended within 0.03 Å of the higher symmetry of space group P4/mmm.", "The crystal lies 9 meV per atom above another structure of this formula, one from the Materials Project in space group P4/mmm too, with much the same sites.", "The lower structure of this formula is probably the crystal itself, calculated on other k-points, so the energy above the hull may be only their error."]}, "run_times": {"this_property": ["r²SCAN single point with band energies, 3 runs (2 atoms, 1,458 k-points): from 5 s (bands at 245 k-points) to 7 s (bands at 320 k-points) on 4 vCPUs (Intel Xeon), summing to 18 s.", "BoltzTraP2, band interpolation and Boltzmann transport, 2 runs (2 atoms, 2 bands): 11 s (245 irreducible k-points) and 13 s (600 irreducible k-points) on 4 vCPUs (AMD EPYC).", "Together these used 2.8 vCPU-minutes."]}}